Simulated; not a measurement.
{"material": "amorphous SiO₂/largely crystalline HfO₂ with an oxide layer of 75% Ga and 25% C", "family": "dipole layers between amorphous silica and largely crystalline hafnia", "design": {"dopant": "C", "codopant": "Ga", "share": 75}, "added_cations_1e14_per_cm2": {"C": 1.81, "Ga": 5.44}, "method": "Learned potentials made this structure. NEP89 quenched the two films, and PET-MAD relaxed them, and then, with every mass set to 25 u, melted the middle of the stack at 5000 K, held it at 3200 K for 4.5 ps, cooled it to 1400 K in 9 ps and then to 100 K, and relaxed it. r²SCAN at 500 eV (PAW, Γ point, dipole correction) then relaxed it for up to 12 steps, towards 0.12 eV/Å. Atoms tagged 0 stayed where the potentials put them, and those tagged 2 moved as one body. The undoped stacks' and crystalline oxides' values were calculated beforehand in the DFT code, with the same PAW files. A threshold shift is the vacuum step of a blank, which is the same stack with a layer of HfO₂, less this stack's. In trials with C alone, no chain of bonds joined the silica to the hafnia in 12 of 16 cells. The shift of such a cell is that of two separate faces with the oxide between them, and not of a bonded gate stack. About half of the carbon was free CO₂.", "check_against_measurements": "This method missed its check: for six elements, differences between mean shifts were 0.32 V off, where 0.25 was allowed and predicting no change gives 0.44. That supports a large change's direction, and not its size. The other quantities are unchecked. No measured shift was compared for C. No measured shift was compared for Ga.", "limits": "There is no silicon channel, gate metal or fixed charge, and the layer was put at the interface by hand. The potentials have no explicit long-range electrostatics. PET-MAD's energies favour large dipoles more than r²SCAN's do, so it probably exaggerates differences between layers. The slab's free faces can set its gap. The melt's height is fixed by an assumed volume for each oxide, which the added thickness mostly repeats.", "note": "This is one small glass. Its step scatters from glass to glass by 0.6 to 1.2 V, depending on the layer, so only the mean of many is a prediction. A state's shares are as the DFT code divides it among the atoms, and another division would give other shares.", "zero_of_the_shifts": "The blank only adds HfO₂ to HfO₂, which should shift nothing, yet its vacuum step lies 0.26 ± 0.05 V from that of the stack with no layer, for an unknown cause. So the zero of these shifts is unsure by about that much, and those from the blank were mostly more negative than the measured ones.", "threshold_shift_of_all_cells_V": {"mean": 0.051, "standard_error": 0.082, "cells": 126, "mean_from_the_stack_with_no_layer": 0.314}, "r2SCAN": {"vacuum_step_hafnia_less_silica_eV": -1.424, "slab_gap_eV": 3.967, "highest_filled_state_shares": {"Si": 0.0, "O": 0.96, "Hf": 0.04, "Ga": 0.0, "C": 0.0}, "lowest_empty_state_shares": {"Si": 0.01, "O": 0.48, "Hf": 0.35, "Ga": 0.16, "C": 0.0}, "threshold_shift_V": -0.598, "largest_force_left_eV_per_angstrom": 0.12, "dopants": {"C": {"effective_coordination_number": 2.93, "oxygen_bond_angstrom": 1.28, "share_of_its_oxygens_on_Si": 0.17, "share_of_its_oxygens_on_Hf": 0.5}, "Ga": {"effective_coordination_number": 4.26, "oxygen_bond_angstrom": 1.879, "share_of_its_oxygens_on_Si": 0.19, "share_of_its_oxygens_on_Hf": 0.67}}, "Si_O_Si_bridges": 43, "oxygens_on_one_Si": 10, "O_O_bonds": 0}, "structure_from_the_learned_potentials": {"cell_angstrom": [10.5, 10.5, 29.0], "elements": "Si O Si O Si O Si Si O O O Si O Si O O O Si O O O O Si O Si O O O O Si O O O O O O Si Si Si Si Si O O O O O Si O O O O O O O O O Si O O O Si Si O O O Si O Si O O Si Si O O Hf Hf O O Hf O Hf O O O O Hf Hf O Hf O Hf O O Hf O O O O O Hf O Hf O O O O Hf O O O O Hf O O Hf O O Hf Hf O O Hf O Hf Hf O Hf O O O Hf O O O Hf O O O O O O Hf Hf O Ga C C O Ga Ga O O O O O O Ga O O Ga O Ga O O O", "tags": "010100001111110111111101100110010010111010000111100000100001010011010010121221122121122112221112211121211111221211112211122212121221221222121222111111111111111111111", "positions_angstrom": [[3.743, 9.258, 7.264], [5.316, 3.098, 11.012], [0.996, 9.025, 6.423], [3.459, 1.344, 10.67], [5.669, 6.847, 7.43], [3.729, 0.395, 7.478], [1.188, 6.043, 6.104], [9.689, 3.949, 5.872], [4.613, 2.263, 13.474], [0.272, 0.157, 14.844], [7.952, 5.821, 15.25], [8.734, 0.91, 9.265], [1.472, 7.508, 10.347], [1.387, 3.646, 10.592], [6.398, 7.084, 8.856], [5.533, 4.802, 16.062], [1.418, 3.861, 12.178], [7.066, 5.604, 12.47], [0.273, 4.578, 9.896], [9.099, 9.899, 9.76], [6.202, 4.357, 13.052], [1.002, 2.09, 10.331], [3.985, 4.706, 6.225], [7.046, 1.894, 12.667], [1.918, 0.926, 10.996], [5.349, 4.508, 5.299], [6.988, 3.467, 7.133], [8.715, 1.791, 10.629], [8.363, 9.438, 15.072], [10.188, 5.199, 8.538], [9.614, 4.097, 7.499], [1.564, 0.85, 12.584], [8.946, 6.193, 8.822], [3.477, 3.138, 6.463], [1.14, 6.404, 12.954], [4.702, 2.614, 8.545], [5.768, 2.875, 12.545], [9.009, 9.092, 11.18], [4.092, 2.72, 10.044], [4.295, 1.884, 7.16], [8.432, 1.283, 12.147], [2.595, 9.152, 6.115], [4.532, 5.652, 7.475], [8.241, 4.316, 5.167], [0.747, 9.041, 8.034], [2.902, 3.843, 10.01], [1.253, 7.717, 11.992], [8.091, 7.836, 10.785], [10.333, 8.571, 11.968], [8.18, 1.117, 6.128], [0.695, 7.567, 5.756], [9.844, 1.242, 8.138], [0.072, 10.287, 5.935], [0.232, 5.026, 5.286], [1.604, 10.056, 10.254], [2.716, 5.594, 5.7], [6.854, 4.629, 5.981], [5.634, 1.477, 6.348], [7.288, 1.22, 8.539], [3.096, 0.252, 15.059], [9.772, 1.103, 6.486], [0.577, 1.381, 13.763], [5.046, 8.304, 6.928], [3.22, 8.6, 8.657], [7.222, 5.519, 10.865], [7.682, 6.653, 9.766], [6.85, 6.189, 6.491], [1.739, 8.753, 9.317], [0.929, 5.877, 7.714], [10.278, 2.436, 5.688], [9.585, 10.098, 15.824], [7.044, 1.832, 7.043], [6.077, 7.874, 16.168], [3.052, 3.108, 21.821], [3.044, 10.369, 19.709], [1.803, 6.6, 23.407], [5.906, 4.854, 23.831], [4.198, 6.528, 14.638], [0.196, 0.997, 18.566], [0.657, 4.85, 23.833], [1.804, 3.102, 23.407], [0.388, 3.097, 18.151], [8.302, 3.101, 21.821], [4.4, 1.394, 20.079], [5.328, 2.9, 17.189], [9.715, 8.35, 22.303], [7.054, 3.102, 23.407], [6.923, 2.123, 19.039], [1.168, 3.497, 19.972], [0.659, 8.35, 23.827], [4.466, 8.354, 22.303], [5.581, 10.104, 22.017], [5.12, 9.38, 13.879], [5.511, 8.417, 18.156], [1.686, 5.323, 20.067], [0.659, 1.352, 23.83], [8.3, 6.605, 21.82], [9.106, 0.77, 16.948], [2.524, 8.086, 15.582], [0.102, 7.791, 18.375], [3.1, 4.855, 23.779], [8.177, 6.304, 19.663], [0.329, 6.598, 22.017], [4.451, 4.9, 20.204], [4.004, 8.406, 20.036], [1.649, 1.262, 17.092], [7.076, 1.26, 17.241], [9.708, 7.994, 20.104], [0.331, 3.102, 22.017], [3.05, 10.101, 21.819], [7.201, 3.252, 16.11], [9.716, 4.85, 22.304], [8.291, 10.16, 12.178], [4.395, 6.589, 17.918], [1.189, 4.63, 13.941], [1.266, 9.696, 18.814], [8.351, 1.356, 23.779], [1.802, 10.1, 23.404], [2.218, 9.906, 16.504], [9.219, 6.512, 17.987], [3.764, 9.775, 17.829], [9.716, 1.353, 22.303], [5.908, 1.352, 23.832], [7.052, 6.603, 23.406], [5.02, 3.19, 19.276], [3.101, 8.352, 23.777], [3.141, 6.351, 16.409], [3.1, 1.354, 23.772], [9.552, 1.73, 20.042], [8.348, 4.853, 23.775], [4.466, 4.853, 22.304], [9.648, 4.566, 20.202], [8.351, 8.353, 23.779], [8.3, 10.104, 21.822], [3.238, 6.432, 19.684], [5.58, 3.103, 22.018], [3.051, 6.603, 21.82], [5.909, 8.355, 23.83], [3.05, 3.443, 18.511], [0.327, 10.101, 22.017], [6.632, 10.013, 17.927], [4.468, 1.352, 22.301], [7.054, 10.102, 23.408], [5.58, 6.604, 22.016], [6.084, 6.347, 14.984], [8.794, 5.398, 14.432], [6.069, 3.698, 16.413], [2.547, 8.518, 12.568], [6.557, 9.326, 15.109], [8.246, 3.189, 19.924], [8.606, 5.316, 13.129], [1.894, 6.925, 18.039], [6.701, 7.527, 19.362], [0.01, 9.109, 16.747], [9.621, 1.757, 13.129], [9.936, 5.003, 14.844], [1.928, 3.117, 17.022], [6.107, 0.618, 15.539], [2.186, 4.634, 15.875], [3.641, 8.211, 13.955], [1.105, 2.662, 14.581], [4.663, 0.701, 14.339], [7.034, 4.584, 19.529], [6.501, 6.889, 13.233], [1.678, 1.426, 19.924]]}, "structure_after_r2SCAN": {"cell_angstrom": [10.5, 10.5, 29.0], "elements": "Si O Si O Si O Si Si O O O Si O Si O O O Si O O O O Si O Si O O O O Si O O O O O O Si Si Si Si Si O O O O O Si O O O O O O O O O Si O O O Si Si O O O Si O Si O O Si Si O O Hf Hf O O Hf O Hf O O O O Hf Hf O Hf O Hf O O Hf O O O O O Hf O Hf O O O O Hf O O O O Hf O O Hf O O Hf Hf O O Hf O Hf Hf O Hf O O O Hf O O O Hf O O O O O O Hf Hf O Ga C C O Ga Ga O O O O O O Ga O O Ga O Ga O O O", "tags": "010100001111110111111101100110010010111010000111100000100001010011010010121221122121122112221112211121211111221211112211122212121221221222121222111111111111111111111", "positions_angstrom": [[3.743, 9.258, 7.264], [5.311, 3.298, 10.946], [0.996, 9.025, 6.423], [3.476, 1.465, 10.697], [5.669, 6.847, 7.43], [3.729, 0.395, 7.478], [1.188, 6.043, 6.104], [9.689, 3.949, 5.872], [4.524, 2.524, 13.376], [0.225, 0.319, 14.755], [7.866, 6.111, 15.21], [8.73, 0.959, 9.258], [1.365, 7.599, 10.332], [1.403, 3.727, 10.56], [6.398, 7.084, 8.856], [5.398, 5.081, 15.91], [1.448, 3.98, 12.136], [7.048, 5.762, 12.435], [0.249, 4.634, 9.914], [9.1, 9.963, 9.757], [6.173, 4.537, 13.029], [1.016, 2.176, 10.279], [3.985, 4.706, 6.225], [6.977, 2.052, 12.603], [1.929, 1.021, 10.954], [5.349, 4.508, 5.299], [6.988, 3.467, 7.133], [8.697, 1.888, 10.584], [8.266, 9.674, 14.874], [10.188, 5.199, 8.538], [9.614, 4.097, 7.499], [1.515, 0.978, 12.527], [8.946, 6.193, 8.822], [3.477, 3.138, 6.463], [1.04, 6.568, 12.924], [4.702, 2.614, 8.545], [5.731, 3.079, 12.486], [8.932, 9.19, 11.174], [4.091, 2.826, 10.021], [4.295, 1.884, 7.16], [8.346, 1.4, 12.089], [2.595, 9.152, 6.115], [4.532, 5.652, 7.475], [8.241, 4.316, 5.167], [0.747, 9.041, 8.034], [2.896, 3.934, 9.938], [1.162, 7.87, 11.959], [8.081, 7.899, 10.748], [10.258, 8.735, 11.984], [8.18, 1.117, 6.128], [0.695, 7.567, 5.756], [9.844, 1.242, 8.138], [0.072, 10.287, 5.935], [0.232, 5.026, 5.286], [1.651, 10.154, 10.193], [2.716, 5.594, 5.7], [6.854, 4.629, 5.981], [5.634, 1.477, 6.348], [7.288, 1.22, 8.539], [2.979, 0.51, 14.915], [9.772, 1.103, 6.486], [0.517, 1.537, 13.674], [5.046, 8.304, 6.928], [3.22, 8.6, 8.657], [7.253, 5.571, 10.852], [7.698, 6.689, 9.747], [6.85, 6.189, 6.491], [1.739, 8.811, 9.309], [0.929, 5.877, 7.714], [10.278, 2.436, 5.688], [9.464, 10.307, 15.674], [7.044, 1.832, 7.043], [5.969, 8.187, 15.994], [2.864, 3.465, 21.589], [2.889, 10.714, 19.488], [1.615, 6.957, 23.175], [5.718, 5.212, 23.599], [4.133, 6.795, 14.481], [0.053, 1.309, 18.392], [0.468, 5.208, 23.602], [1.615, 3.459, 23.175], [0.251, 3.397, 17.934], [8.113, 3.459, 21.589], [4.235, 1.748, 19.853], [5.185, 3.149, 16.975], [9.527, 8.707, 22.071], [6.865, 3.46, 23.176], [6.775, 2.454, 18.832], [1.01, 3.847, 19.754], [0.471, 8.708, 23.596], [4.277, 8.711, 22.071], [5.392, 10.461, 21.786], [5.022, 9.656, 13.688], [5.346, 8.748, 17.956], [1.494, 5.686, 19.842], [0.47, 1.71, 23.598], [8.112, 6.962, 21.589], [8.984, 1.004, 16.76], [2.459, 8.36, 15.409], [-0.035, 8.049, 18.21], [2.911, 5.213, 23.547], [7.986, 6.646, 19.445], [0.141, 6.956, 21.786], [4.277, 5.242, 19.982], [3.844, 8.744, 19.828], [1.543, 1.525, 16.951], [6.96, 1.54, 17.058], [9.52, 8.334, 19.894], [0.143, 3.46, 21.785], [2.862, 10.459, 21.588], [7.051, 3.52, 15.884], [9.528, 5.208, 22.072], [8.155, 10.278, 12.108], [4.268, 6.907, 17.713], [1.053, 4.793, 13.854], [1.117, 9.999, 18.621], [8.162, 1.713, 23.547], [1.614, 10.458, 23.172], [2.059, 10.149, 16.327], [9.049, 6.831, 17.788], [3.627, 10.088, 17.636], [9.528, 1.71, 22.071], [5.72, 1.71, 23.601], [6.864, 6.96, 23.174], [4.88, 3.538, 19.064], [2.912, 8.71, 23.546], [3.036, 6.606, 16.214], [2.912, 1.711, 23.54], [9.38, 2.089, 19.814], [8.159, 5.211, 23.544], [4.277, 5.211, 22.072], [9.467, 4.908, 19.971], [8.163, 8.71, 23.547], [8.112, 10.461, 21.59], [3.082, 6.767, 19.462], [5.391, 3.46, 21.787], [2.862, 6.96, 21.589], [5.72, 8.712, 23.598], [2.912, 3.795, 18.281], [0.139, 10.459, 21.785], [6.495, 10.328, 17.771], [4.28, 1.71, 22.07], [6.866, 10.46, 23.176], [5.391, 6.962, 21.784], [6.002, 6.621, 14.871], [8.722, 5.627, 14.444], [5.926, 3.96, 16.214], [2.46, 8.689, 12.456], [6.468, 9.599, 14.897], [8.079, 3.54, 19.69], [8.571, 5.499, 13.132], [1.771, 7.223, 17.798], [6.518, 7.866, 19.18], [-0.151, 9.294, 16.586], [9.546, 1.869, 13.059], [9.844, 5.212, 14.882], [1.798, 3.366, 16.815], [6.022, 0.874, 15.36], [2.105, 4.872, 15.673], [3.582, 8.469, 13.819], [0.98, 2.833, 14.51], [4.543, 0.952, 14.211], [6.84, 4.915, 19.289], [6.47, 7.087, 13.114], [1.508, 1.762, 19.739]]}, "run_times": ["melt and quench of 2 cells with the learned potential PET-MAD, 64 runs (165 atoms): 2,053 to 5,381 s each on 4 vCPUs (AMD EPYC, Intel Xeon).", "r²SCAN relaxation, 126 runs (165 atoms): 139 to 1,157 s each on 16 vCPUs (AMD EPYC, Intel Xeon).", "HSE06 single point, 4 runs (165 atoms): 400 to 751 s each on 16 vCPUs (AMD EPYC, Intel Xeon)."]}